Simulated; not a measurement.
{"formula": "Ni4CuZn", "space_group": "Cmmm", "property": "magnetic ground state among collinear orders", "method": {"name": "r²SCAN", "program": "dft", "known_error": "On metals of V to Ni other than oxides and halides in our tests, it told rightly whether a magnet has a net moment or is an antiferromagnet in 82 of 96, made strong magnets' net moments 14% too large on average, and gave moments to 13 of 22 that have no magnetic order. Its competing phases and elements may have used any of our builds. Put on one zero, their energies agreed within 0.13 meV per atom in nine of ten, but about one magnetic run in fifty ended in another state."}, "notes": ["The moments are spins alone, and a site's is that within a sphere whose radius is about 0.4 of its atom's shortest bond.", "A label such as Ni1 counts that element's sites, in the structure's order.", "Plain r²SCAN's moments in the antiferromagnetic metals that we tested were about right where the measured ones are large, but 1 to 2 μB too high where those are about 2 μB or less. Plain r²SCAN also gives moments, small or large, to many metals that have no magnetic order."], "caution": "Some of these results are doubtful; see the notes after them.", "values": {"magnetic_order": "antiferromagnetic", "kind_of_order_is_decided_in_this_method": false, "net_moment_μB_per_formula_unit": 0.0, "site_moments_μB": {"Ni1": [0.6, -0.6], "Ni2": [0.59, -0.59]}, "list_of_orders": [{"order": "parallel spins", "energy_meV_per_magnetic_atom": 0}, {"order": "the ground state's order (spins opposed in none of the Ni1–Ni1 pairs at 2.42 Å, none of the Ni1–Ni2 pairs at 2.43 Å, none of the Ni2–Ni2 pairs at 3.54 Å and all at 3.60 Å)", "energy_meV_per_magnetic_atom": 1.0}, {"order": "spins opposed in none of the Ni1–Ni1 pairs at 2.42 Å, half of the Ni1–Ni2 pairs at 2.43 Å, half of the Ni2–Ni2 pairs at 3.54 Å and all at 3.60 Å (0.3 μB on Ni)", "energy_meV_per_magnetic_atom": 22}]}, "structure": {"cell": {"a": 3.546, "b": 10.508, "c": 3.547}, "sites": [["Ni", "4i", 0, 0.3284, 0], ["Ni", "4j", 0, 0.171, 0.5], ["Cu", "2a", 0, 0, 0], ["Zn", "2c", 0.5, 0, 0.5]], "relaxed_in": "r²SCAN", "starting_structure": "a calculated one from the Alexandria database"}, "ground_state": {"method": "r²SCAN", "program": "dft", "energy_above_hull_meV_per_atom": 35}, "notes_on_the_results": {"notes": ["By their coarse meshes of k-points, the list's energies can be several meV off.", "The magnetic order is undecided, since the lowest states are too close to rank with confidence. One of them has a net moment of 1.9 μB per formula unit, and the values are for another. Spins are parallel out to 3.55 Å, and opposed in all of the Ni2–Ni2 pairs at 3.59 Å and in all of the Ni1–Ni1 pairs at 3.61 Å. The spins form (010) layers 1.6 to 3.6 Å apart, two up and two down.", "This is the lowest state found from 26 collinear starts. The list's distances and energies, per Ni, are from rougher runs with fewer k-points, on the structure relaxed from parallel spins. With the two compared states relaxed and with the full k-points, this state lies 2.0 meV per Ni below parallel spins. The list leaves out further states, from +23 up."]}}